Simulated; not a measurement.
{"material": "Er₃Si₅ on In₂AsP(001)", "family": "semiconductors under one contact", "design": {"semiconductor": "In2AsP", "face": "(001)", "contact": "Er3Si5"}, "name": "Er₃Si₅ on In₂AsP(001)", "semiconductor": "In2AsP", "semiconductor_face": "(001)", "contact": "Er3Si5", "contact_structure": "AlB₂ type with ordered vacancies", "contact_space_group": "P-62m", "spin": "none, so any magnetic order is left out", "terminating_element": null, "segregated_element": null, "method": "Periodic cells of alternating semiconductor and contact, each with two interfaces and its own orientation of the contact, which takes the strain. The learned potential PET-MAD chose each cell's endings and arrangement. Our DFT code then relaxed all but the semiconductor's middle in r²SCAN (PAW, 480 eV). A barrier joins r²SCAN's Fermi level to the bulk's HSE06 band edges through the electrostatic potential in that middle, with spin–orbit coupling in the valence edge. It and the interface energy are means of the cell's two interfaces. The interface energy is against the bulk semiconductor and the strained contact, whose strain energy is the learned potential's, at the chemical potentials given, which are in the middle of any range that is left free, and against the pure element for any added atoms. That with no reservoir has each cell at the potentials that favour it least, of those that the two crystals allow with the difference between the two mixed elements held as given. A relaxation has settled once its forces are under 0.12 eV/Å and the next step promises under 0.03 eV, or once they are under 0.35 eV/Å and two steps have gained under 0.03 eV.", "check_against_measurements": {"summary": "The calculated electron barriers were compared with 84 published values, for cleanly laid metals and a few silicides on 16 semiconductors, and their difference between two semiconductors under one contact was 0.42 eV off (root mean square), or 0.38 eV without two partly finished cases. Diamond, SiC, GaN and ZnO were then set aside, as their barriers had been 0.6 to 1.2 eV off in separate checks of changing the contact, and on the other eleven it was 0.30 eV off, against 0.58 eV for predicting none, with barriers that were 0.16 eV too low on average, and nearly 0.4 eV on ZnS, ZnTe and CdTe. The difference between two contacts on one III–V crystal was worse than predicting none, and so was that between two nitrides or other such compounds on Si or Ge. On Ge, counting a later comparison, six of the seven contacts that were calculated under 0.35 eV measure 0.49 to 0.60. The ordered alloys, InAs, GaSb, AlSb, AlP, BP, BAs, BeTe, CdSe, the polar faces of CdS, compound contacts on any of these but Si and Ge, hole barriers, interface energies and the effect of changing the face are unchecked.", "properties": {"electron barrier": {"bar": "missed, with an error in a change of 0.42 eV, against a bar of 0.40 and 1.50 for predicting no change, once two partly finished cases are counted", "least_change_taken_as_resolved": "0.45 eV"}}, "failed": {"a barrier's change between two contacts on one III–V crystal": "an error in a change of 0.22 eV, against a bar of 0.40 and 0.17 for predicting no change", "a barrier's change between two nitrides or other such compounds on Si or Ge": "an error in a change of 0.36 eV, against a bar of 0.40 and 0.26 for predicting no change"}}, "known_limit": "Where our DFT code holds a lanthanide's 4f shell in the core, it uses pslibrary's PAW files with an added f projector. That projector was set by agreement with VASP, so a repeat in VASP isn't wholly independent.", "notes": ["arsenic's chemical potential is against its layers as r²SCAN relaxed them, which lie much further apart than in grey arsenic", "the 4f electrons of Er are held in the core, as for a trivalent atom", "every interface is clean and at 0 K; the search lets the outer 3 to 4 Å of each crystal mix, which for a reactive metal can take up most or all of the contact, as that may be only 11 Å thick", "the search is short and can miss the lowest arrangement, and the barriers have no image lowering or band bending", "the k-mesh is shifted to leave out the zone's centre, so states at a band's very edge aren't sampled; a negative barrier means that the Fermi level lies in the band, and its size is rough", "VASP supplied the band edges' small steps from the k-mesh to the true extrema, and the spin–orbit shift", "the learned potential was given Y in place of Er", "the two mixed elements' chemical potentials differ as the energies of formation of InAs and InP do, or as nearly as the contact allows", "In₂AsP is an ordered crystal, which stands for the alloy with equal parts"], "caution": "Some of these results are doubtful; see the notes after them.", "electron_barrier_eV": -0.15, "hole_barrier_eV": 0.9, "hse06_band_gap_eV": 0.75, "interface_energy_J_per_m2": 0.28, "interface_energy_with_no_reservoir_J_per_m2": 0.82, "values_are": "means over the cells", "cells_without_a_result": 0, "barrier_standard_error_eV": 0.14, "barrier_standard_error_is": "from the 0.14 eV by which such a contact's cells usually scatter", "chemical_potentials_against_the_elements_eV": {"In": -0.37, "As": -0.39, "P": -0.37, "Er": -0.93, "Si": -0.56}, "cells": [{"contact_face": "(10-10)", "contact_strains_percent": [3.2, -2.3], "area_angstrom2": 108.3, "formula": "As30Er39In54P30Si56", "electron_barrier_eV": -0.15, "hole_barrier_eV": 0.9, "interface_energy_J_per_m2": 0.28, "k_mesh": [4, 2, 1], "largest_force_eV_per_angstrom": 0.075, "relaxation_settled": true, "thickest_mixed_layer_angstrom": 2.0, "contact_atoms": 95, "contact_atoms_over_3.6_angstrom_from_the_semiconductors": 70, "structure_from_the_learned_potential": {"lattice_angstrom": [[8.495, 0.0, 0.0], [0.0, 12.744, 0.0], [2.104, 5.859, 46.405]], "species": ["Si", "Si", "Si", "Si", "Si", "Si", "Er", "Er", "Er", "Si", "Er", "Si", "Si", "Si", "Si", "Si", "P", "Si", "Si", "Si", "Er", "Er", "Er", "Er", "In", "P", "Er", "Er", "P", "P", "P", "P", "In", "In", "In", "In", "In", "As", "As", "As", "As", "As", "As", "In", "In", "In", "In", "In", "In", "P", "P", "P", "P", "P", "P", "In", "In", "In", "In", "In", "In", "As", "As", "As", "As", "As", "As", "In", "In", "In", "In", "In", "In", "P", "P", "P", "P", "P", "P", "In", "In", "In", "In", "In", "In", "As", "As", "As", "As", "As", "As", "In", "In", "In", "In", "In", "In", "P", "P", "P", "P", "P", "P", "In", "In", "In", "In", "In", "In", "As", "As", "As", "As", "As", "As", "In", "In", "In", "In", "In", "In", "P", "P", "P", "P", "P", "P", "In", "In", "In", "In", "In", "Er", "As", "As", "As", "As", "In", "As", "As", "Si", "Er", "Er", "Er", "Er", "Si", "Si", "Si", "Si", "Si", "Si", "Si", "Si", "Er", "Er", "Er", "Er", "Er", "Er", "Er", "Er", "Si", "Si", "Si", "Si", "Si", "Si", "Si", "Si", "Er", "Er", "Er", "Er", "Si", "Si", "Si", "Si", "Si", "Si", "Si", "Si", "Si", "Si", "Si", "Si", "Er", "Er", "Er", "Er", "Er", "Er", "Er", "Er", "Si", "Si", "Si", "Si", "Si", "Si", "Si", "Si", "Er", "Er", "Er", "Er", "Si", "Si", "Si", "Si"], "cartesian_positions_angstrom": [[4.261, 11.383, -18.673], [8.518, 5.067, -18.688], [8.509, 11.486, -18.888], [4.272, 5.06, -18.69], [8.509, 2.606, -17.412], [0.026, 9.103, -17.493], [2.15, 6.621, -17.434], [6.379, 6.607, -17.392], [6.391, 0.17, -17.41], [4.252, 2.545, -17.401], [2.127, 0.173, -17.412], [4.256, 8.983, -17.448], [8.517, 5.193, -16.068], [4.256, 11.424, -16.023], [4.258, 5.096, -16.175], [8.509, 11.429, -15.933], [8.493, 7.533, -15.697], [8.511, 1.089, -15.579], [4.298, 7.36, -15.396], [4.251, 1.049, -15.522], [6.39, 3.246, -15.376], [2.103, 3.29, -15.347], [6.37, 9.495, -15.316], [2.145, 9.492, -15.327], [0.991, 6.265, -13.544], [8.488, 10.718, -13.648], [6.489, 12.696, -13.654], [1.995, 12.702, -13.649], [8.47, 2.01, -13.516], [4.239, 10.747, -13.444], [4.246, 2.005, -13.452], [3.602, 6.524, -13.371], [4.214, 4.344, -12.057], [0.026, 4.174, -11.992], [0.053, 8.488, -12.059], [4.155, 8.597, -11.904], [4.243, 12.568, -11.304], [6.356, 4.234, -10.541], [6.71, 12.728, -10.624], [1.777, 12.743, -10.618], [6.389, 8.52, -10.549], [2.146, 4.189, -10.433], [2.062, 8.595, -10.358], [6.393, 10.656, -8.966], [6.374, 2.061, -8.974], [6.373, 6.394, -8.955], [2.104, 10.735, -8.901], [2.124, 2.034, -8.934], [2.123, 6.383, -8.926], [8.495, 10.62, -7.501], [8.495, 2.124, -7.501], [8.495, 6.372, -7.501], [4.247, 10.62, -7.501], [4.247, 2.124, -7.501], [4.247, 6.372, -7.501], [0.0, 0.0, -6.048], [0.0, 4.248, -6.048], [0.0, 8.496, -6.048], [4.247, 0.0, -6.048], [4.247, 4.248, -6.048], [4.247, 8.496, -6.048], [6.371, 12.744, -4.501], [6.371, 4.248, -4.501], [6.371, 8.496, -4.501], [2.124, 12.744, -4.501], [2.124, 4.248, -4.501], [2.124, 8.496, -4.501], [6.371, 10.62, -2.952], [6.371, 2.124, -2.952], [6.371, 6.372, -2.952], [2.124, 10.62, -2.952], [2.124, 2.124, -2.952], [2.124, 6.372, -2.952], [8.495, 10.62, -1.5], [8.495, 2.124, -1.5], [8.495, 6.372, -1.5], [4.247, 10.62, -1.5], [4.247, 2.124, -1.5], [4.247, 6.372, -1.5], [0.0, 0.0, -0.047], [0.0, 4.248, -0.047], [0.0, 8.496, -0.047], [4.247, 0.0, -0.047], [4.247, 4.248, -0.047], [4.247, 8.496, -0.047], [6.371, 12.744, 1.5], [6.371, 4.248, 1.5], [6.371, 8.496, 1.5], [2.124, 12.744, 1.5], [2.124, 4.248, 1.5], [2.124, 8.496, 1.5], [6.371, 10.62, 3.048], [6.371, 2.124, 3.048], [6.371, 6.372, 3.048], [2.124, 10.62, 3.048], [2.124, 2.124, 3.048], [2.124, 6.372, 3.048], [8.495, 10.62, 4.501], [8.495, 2.124, 4.501], [8.495, 6.372, 4.501], [4.247, 10.62, 4.501], [4.247, 2.124, 4.501], [4.247, 6.372, 4.501], [0.0, 0.0, 5.954], [0.0, 4.248, 5.954], [0.0, 8.496, 5.954], [4.247, 0.0, 5.954], [4.247, 4.248, 5.954], [4.247, 8.496, 5.954], [6.371, 12.744, 7.501], [6.371, 4.248, 7.501], [6.371, 8.496, 7.501], [2.124, 12.744, 7.501], [2.124, 4.248, 7.501], [2.124, 8.496, 7.501], [6.36, 10.606, 9.016], [6.355, 2.086, 9.035], [6.363, 6.365, 9.051], [2.116, 10.666, 9.116], [2.132, 2.141, 8.963], [2.118, 6.369, 9.043], [8.512, 2.007, 10.493], [4.224, 1.966, 10.521], [-0.0, 6.342, 10.564], [4.235, 6.328, 10.568], [4.315, 10.786, 10.572], [8.408, 10.797, 10.57], [8.474, 8.573, 11.77], [4.246, 8.562, 11.772], [4.231, 4.112, 11.853], [8.493, 4.134, 11.857], [2.076, 1.088, 12.002], [6.357, 11.644, 12.534], [6.362, 8.887, 13.444], [2.115, 8.882, 13.445], [2.112, 3.42, 13.455], [6.364, 3.678, 13.513], [2.117, 11.582, 13.541], [4.448, 12.345, 14.591], [8.274, 12.352, 14.587], [6.359, 5.333, 15.286], [4.256, 2.57, 15.322], [8.463, 2.575, 15.322], [4.288, 9.452, 15.365], [8.435, 9.456, 15.363], [2.113, 3.994, 17.01], [2.113, 10.322, 17.178], [6.362, 3.857, 17.145], [6.361, 10.371, 17.227], [2.113, 7.971, 17.148], [6.359, 1.552, 17.261], [6.361, 8.035, 17.2], [2.113, 1.652, 17.256], [4.264, 6.0, 17.367], [8.457, 5.998, 17.367], [0.009, 12.379, 17.467], [4.219, 12.378, 17.47], [8.486, 9.189, 19.133], [8.497, 2.815, 19.137], [4.238, 9.188, 19.134], [4.226, 2.815, 19.137], [2.113, 11.281, 19.317], [2.112, 4.884, 19.226], [6.36, 11.303, 19.349], [6.36, 4.905, 19.242], [2.118, 0.886, 19.604], [2.117, 7.215, 19.49], [6.365, 0.902, 19.635], [6.365, 7.23, 19.517], [8.492, 12.251, 21.18], [8.486, 5.877, 21.14], [4.232, 12.251, 21.181], [4.238, 5.877, 21.139], [2.118, 9.805, 21.198], [2.118, 3.454, 21.177], [6.366, 9.788, 21.193], [6.365, 3.439, 21.164], [2.117, 0.945, 22.612], [2.117, 7.362, 22.507], [6.365, 0.949, 22.586], [6.365, 7.318, 22.594], [2.114, 11.332, 23.07], [2.116, 5.008, 23.051], [6.362, 11.333, 23.051], [6.362, 4.971, 23.063], [8.484, 2.849, 23.185], [8.484, 9.21, 23.198], [4.242, 2.848, 23.183], [4.242, 9.21, 23.198], [8.485, 12.319, 25.063], [8.491, 5.956, 25.086], [4.243, 12.32, 25.062], [4.238, 5.955, 25.085], [2.116, 1.602, 24.956], [2.118, 7.986, 24.92], [6.365, 1.608, 24.937], [6.364, 7.992, 24.965], [2.119, 3.929, 25.16], [2.119, 10.317, 25.22], [6.369, 3.948, 25.228], [6.368, 10.329, 25.203], [8.483, 2.696, 26.929], [8.486, 9.084, 26.952], [4.249, 2.699, 26.923], [4.25, 9.083, 26.948], [2.116, 0.542, 27.062], [2.12, 6.964, 27.075], [6.373, 0.541, 27.078], [6.368, 6.892, 27.085]]}, "structure_relaxed_in_r2scan": {"lattice_angstrom": [[8.495, 0.0, 0.0], [0.0, 12.744, 0.0], [2.092, 5.894, 46.171]], "species": ["Si", "Si", "Si", "Si", "Si", "Si", "Er", "Er", "Er", "Si", "Er", "Si", "Si", "Si", "Si", "Si", "P", "Si", "Si", "Si", "Er", "Er", "Er", "Er", "In", "P", "Er", "Er", "P", "P", "P", "P", "In", "In", "In", "In", "In", "As", "As", "As", "As", "As", "As", "In", "In", "In", "In", "In", "In", "P", "P", "P", "P", "P", "P", "In", "In", "In", "In", "In", "In", "As", "As", "As", "As", "As", "As", "In", "In", "In", "In", "In", "In", "P", "P", "P", "P", "P", "P", "In", "In", "In", "In", "In", "In", "As", "As", "As", "As", "As", "As", "In", "In", "In", "In", "In", "In", "P", "P", "P", "P", "P", "P", "In", "In", "In", "In", "In", "In", "As", "As", "As", "As", "As", "As", "In", "In", "In", "In", "In", "In", "P", "P", "P", "P", "P", "P", "In", "In", "In", "In", "In", "Er", "As", "As", "As", "As", "In", "As", "As", "Si", "Er", "Er", "Er", "Er", "Si", "Si", "Si", "Si", "Si", "Si", "Si", "Si", "Er", "Er", "Er", "Er", "Er", "Er", "Er", "Er", "Si", "Si", "Si", "Si", "Si", "Si", "Si", "Si", "Er", "Er", "Er", "Er", "Si", "Si", "Si", "Si", "Si", "Si", "Si", "Si", "Si", "Si", "Si", "Si", "Er", "Er", "Er", "Er", "Er", "Er", "Er", "Er", "Si", "Si", "Si", "Si", "Si", "Si", "Si", "Si", "Er", "Er", "Er", "Er", "Si", "Si", "Si", "Si"], "cartesian_positions_angstrom": [[4.267, 10.858, -17.823], [8.526, 5.044, -18.701], [8.52, 11.479, -18.929], [4.287, 4.689, -18.186], [8.525, 2.615, -17.452], [0.032, 9.133, -17.534], [2.19, 6.509, -17.433], [6.369, 6.512, -17.399], [6.351, 0.105, -17.446], [4.269, 2.343, -17.532], [2.179, 0.111, -17.443], [4.264, 8.528, -17.522], [8.519, 5.114, -16.09], [4.266, 11.593, -15.568], [4.264, 5.16, -15.829], [8.515, 11.418, -15.985], [8.495, 7.547, -15.77], [8.503, 1.049, -15.68], [4.302, 7.426, -15.305], [4.244, 1.13, -15.546], [6.377, 3.207, -15.509], [2.134, 3.225, -15.479], [6.355, 9.51, -15.567], [2.156, 9.507, -15.541], [1.04, 6.279, -13.592], [8.48, 10.693, -13.755], [6.518, 12.68, -13.784], [1.964, 12.676, -13.788], [8.479, 1.996, -13.643], [4.213, 10.679, -13.444], [4.258, 2.025, -13.464], [3.617, 6.47, -13.264], [4.209, 4.322, -11.978], [0.034, 4.17, -12.065], [0.016, 8.471, -12.141], [4.128, 8.508, -11.815], [4.232, 12.71, -11.408], [6.392, 4.215, -10.52], [6.717, 12.738, -10.678], [1.752, 12.754, -10.668], [6.401, 8.538, -10.522], [2.106, 4.173, -10.404], [1.989, 8.617, -10.347], [6.386, 10.694, -8.986], [6.38, 2.039, -8.99], [6.381, 6.385, -8.973], [2.113, 10.77, -8.925], [2.117, 2.012, -8.948], [2.118, 6.386, -8.948], [8.495, 10.62, -7.501], [8.495, 2.124, -7.501], [8.495, 6.372, -7.501], [4.247, 10.62, -7.501], [4.247, 2.124, -7.501], [4.247, 6.372, -7.501], [0.0, 0.0, -6.048], [0.0, 4.248, -6.048], [0.0, 8.496, -6.048], [4.247, 0.0, -6.048], [4.247, 4.248, -6.048], [4.247, 8.496, -6.048], [6.371, 12.744, -4.501], [6.371, 4.248, -4.501], [6.371, 8.496, -4.501], [2.124, 12.744, -4.501], [2.124, 4.248, -4.501], [2.124, 8.496, -4.501], [6.371, 10.62, -2.952], [6.371, 2.124, -2.952], [6.371, 6.372, -2.952], [2.124, 10.62, -2.952], [2.124, 2.124, -2.952], [2.124, 6.372, -2.952], [8.495, 10.62, -1.5], [8.495, 2.124, -1.5], [8.495, 6.372, -1.5], [4.247, 10.62, -1.5], [4.247, 2.124, -1.5], [4.247, 6.372, -1.5], [0.0, 0.0, -0.047], [0.0, 4.248, -0.047], [0.0, 8.496, -0.047], [4.247, 0.0, -0.047], [4.247, 4.248, -0.047], [4.247, 8.496, -0.047], [6.371, 12.744, 1.5], [6.371, 4.248, 1.5], [6.371, 8.496, 1.5], [2.124, 12.744, 1.5], [2.124, 4.248, 1.5], [2.124, 8.496, 1.5], [6.371, 10.62, 3.048], [6.371, 2.124, 3.048], [6.371, 6.372, 3.048], [2.124, 10.62, 3.048], [2.124, 2.124, 3.048], [2.124, 6.372, 3.048], [8.495, 10.62, 4.501], [8.495, 2.124, 4.501], [8.495, 6.372, 4.501], [4.247, 10.62, 4.501], [4.247, 2.124, 4.501], [4.247, 6.372, 4.501], [0.0, 0.0, 5.954], [0.0, 4.248, 5.954], [0.0, 8.496, 5.954], [4.247, 0.0, 5.954], [4.247, 4.248, 5.954], [4.247, 8.496, 5.954], [6.371, 12.744, 7.501], [6.371, 4.248, 7.501], [6.371, 8.496, 7.501], [2.124, 12.744, 7.501], [2.124, 4.248, 7.501], [2.124, 8.496, 7.501], [6.368, 10.604, 9.042], [6.368, 2.092, 9.059], [6.369, 6.36, 9.084], [2.12, 10.664, 9.145], [2.123, 2.155, 8.986], [2.121, 6.361, 9.079], [8.513, 1.987, 10.504], [4.225, 1.982, 10.507], [0.002, 6.324, 10.608], [4.24, 6.322, 10.608], [4.318, 10.803, 10.595], [8.417, 10.805, 10.596], [8.485, 8.58, 11.811], [4.248, 8.579, 11.811], [4.228, 4.08, 11.919], [8.506, 4.083, 11.921], [2.115, 1.015, 12.003], [6.366, 11.54, 12.552], [6.366, 8.832, 13.49], [2.119, 8.858, 13.493], [2.119, 3.357, 13.495], [6.366, 3.56, 13.556], [2.119, 11.565, 13.615], [4.485, 12.335, 14.6], [8.246, 12.334, 14.599], [6.365, 5.292, 15.293], [4.275, 2.576, 15.364], [8.455, 2.577, 15.366], [4.297, 9.464, 15.364], [8.434, 9.464, 15.363], [2.116, 3.972, 17.055], [2.118, 10.313, 17.149], [6.365, 3.85, 17.173], [6.365, 10.361, 17.182], [2.117, 7.936, 17.166], [6.364, 1.528, 17.244], [6.364, 8.004, 17.177], [2.116, 1.598, 17.235], [4.278, 5.984, 17.388], [8.45, 5.985, 17.39], [0.008, 12.36, 17.459], [4.224, 12.36, 17.459], [8.487, 9.204, 19.091], [8.506, 2.832, 19.098], [4.242, 9.203, 19.092], [4.221, 2.832, 19.097], [2.115, 11.286, 19.269], [2.116, 4.924, 19.217], [6.362, 11.315, 19.284], [6.364, 4.937, 19.227], [2.118, 0.896, 19.573], [2.118, 7.256, 19.509], [6.363, 0.922, 19.601], [6.365, 7.268, 19.497], [8.48, 12.226, 21.083], [8.472, 5.871, 21.083], [4.247, 12.227, 21.085], [4.255, 5.87, 21.081], [2.118, 9.774, 21.097], [2.114, 3.44, 21.101], [6.365, 9.789, 21.101], [6.363, 3.438, 21.093], [2.118, 0.939, 22.466], [2.117, 7.345, 22.446], [6.363, 0.892, 22.573], [6.363, 7.282, 22.594], [2.115, 11.329, 22.915], [2.118, 4.994, 22.924], [6.364, 11.285, 22.964], [6.364, 4.937, 22.989], [8.483, 2.866, 23.073], [8.482, 9.239, 23.094], [4.243, 2.868, 23.071], [4.248, 9.239, 23.093], [8.492, 12.385, 24.756], [8.526, 6.008, 24.855], [4.244, 12.387, 24.761], [4.199, 6.008, 24.851], [2.124, 1.611, 24.78], [2.117, 8.065, 24.775], [6.364, 1.708, 24.821], [6.365, 8.092, 24.866], [2.11, 3.907, 24.988], [2.119, 10.372, 25.059], [6.364, 4.072, 25.218], [6.371, 10.455, 25.217], [8.466, 2.676, 26.734], [8.503, 9.082, 26.736], [4.269, 2.679, 26.741], [4.237, 9.085, 26.734], [2.118, 0.569, 26.86], [2.113, 6.98, 26.86], [6.37, 0.253, 26.723], [6.359, 6.615, 26.778]]}}], "notes_on_the_results": {"notes": ["in cell 1 the two interfaces together are rich in the semiconductor's anions, as the search could choose among a face's endings and add atoms; a real contact with fewer to draw on could have another barrier", "at electron barriers under 0.10 eV the Fermi level is inside r²SCAN's own conduction band, whose electrons may hold the barrier up", "in its cell the two crystals have mixed, so the interface isn't abrupt: the barrier there is that of the mixed layer found, and not of the contact's own crystal and face, and the interface energy includes the heat of that reaction, as far as this thin cell and short search let it go", "the search could add or remove atoms at the chemical potentials given, as if from a reservoir, and the interface energy includes what that gained; had the two crystals been their only source, with pure elements left over or the alloy's proportions shifted, the same cells would give 0.82 J/m², or less if those elements reacted in turn", "along (001) this ordered alloy is a stack of pure planes, and the search tried only three of each face's four endings, so which parent compound's layer meets the contact, and a surplus of up to a plane, may come from that limit or from only a slight preference"]}, "run_times": ["structure search with the learned potential PET-MAD (209 atoms): 910 s on 16 vCPUs (AMD EPYC).", "r²SCAN relaxation in our DFT code (209 atoms): 1,367 s on 60 vCPUs (AMD EPYC).", "r²SCAN single point in our DFT code (209 atoms): 783 s on 60 vCPUs (AMD EPYC)."]}